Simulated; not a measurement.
{"formula": "Y2PdPt5", "space_group": "Pbam", "property": "relaxed structure and formation energy", "method": {"name": "r²SCAN", "program": "our DFT code", "known_error": "On alloys and other crystals with few anions or none in our tests, it missed measured formation enthalpies by 0.05 eV per atom and volumes by 1.5% on average. Its competing phases and elements may have used any of our builds. Put on one zero, their energies agreed within 0.13 meV per atom in nine of ten, but about one magnetic run in fifty ended in another state."}, "notes": ["A learned potential took the relaxation's first steps, and DFT finished it. No distortion of lower symmetry was looked for, except any that an order of spins or orbitals brings, so the crystal may be unstable against one.", "The values with spin–orbit coupling rest on a further run, with no atom moved. All the others leave it out. In our tests on six compounds, our DFT code and VASP differed by 0.01 eV per atom on average in the coupling's effect on the formation energy.", "The hull is built from a list of measured and predicted phases of these elements, in the same method. Most of those were relaxed by a learned potential and then loosely by DFT, which in a few left the potential's cell as it was.", "In our tests the cohesive energies of 22 transition metals missed by 0.4 eV per atom on average, and a compound carries its elements' errors in proportion.", "The states at the Fermi level are averaged over about 0.1 eV.", "A label such as Pt1 counts that element's sites, in the structure's order.", "The formation energy is relative to hcp Y (ferromagnetic in r²SCAN, unlike the real metal; the moments lower that metal by about 40 meV per Y atom), fcc Pd (ferromagnetic in r²SCAN, unlike the real metal; the moments lower that metal by about 10 meV per Pd atom) and fcc Pt.", "Our list of phases has no other structure of this formula, so none was compared."], "structure": {"cell": {"a": 5.8, "b": 11.611, "c": 4.083}, "sites": [["Y", "4g", 0.2445, 0.1243, 0], ["Pd", "2b", 0, 0, 0.5], ["Pt", "2d", 0, 0.5, 0.5], ["Pt", "4g", 0.2427, 0.3741, 0], ["Pt", "4h", 0.008, 0.7503, 0.5]], "relaxed_in": "r²SCAN", "before_relaxation": {"source": "a calculated one from the Alexandria database", "space_group": "Pbam", "cell": {"a": 5.836, "b": 11.678, "c": 4.129}, "sites": [["Y", "4g", 0.2456, 0.1244, 0], ["Pd", "2b", 0, 0, 0.5], ["Pt", "2d", 0, 0.5, 0.5], ["Pt", "4g", 0.2439, 0.3739, 0], ["Pt", "4h", 0.0064, 0.75, 0.5]]}}, "values": {"formation_energy_eV_per_atom": -1.033, "energy_above_hull_meV_per_atom": 1, "cohesive_energy_eV_per_atom": 6.13, "band_gap_eV": 0.0, "states_at_fermi_level_per_eV_per_atom": 0.61, "unenhanced_sommerfeld_coefficient_mJ_per_K2_per_mol_of_atoms": 1.43, "density_g_per_cm3": 15.21, "volume_Å3_per_atom": 17.19, "magnetic_order": "none", "formation_energy_with_spin_orbit_eV_per_atom": -0.992, "band_gap_with_spin_orbit_eV": 0.0, "states_at_fermi_level_with_spin_orbit_per_eV_per_atom": 0.66, "dimensions_of_bonding": 3, "is_polar": false, "nearest_neighbours_Å": {"Y–Pd": 2.87, "Pt–Pt": 2.88}, "neighbours": {"Y": "2 Pd at 2.87 Å and 10 Pt (3 at 2.89, 3 at 2.90 and 4 at 2.91 Å) [cuboctahedron]", "Pd": "4 Y at 2.87 Å and 8 Pt (4 at 2.90 and 4 at 2.92 Å) [cuboctahedron]", "Pt1": "6 Pt (4 at 2.88 and 2 at 2.91 Å), 2 Pd at 2.90 Å and 4 Y at 2.91 Å [cuboctahedron]", "Pt2": "6 Pt (2 at 2.88 and 4 at 2.89 Å), 4 Y (1 at 2.89, 1 at 2.90 and 2 at 2.91 Å) and 2 Pd at 2.92 Å [cuboctahedron]", "Pt3": "7 Pt (4 at 2.89, 2 at 2.90 and 1 at 2.91 Å), 4 Y (2 at 2.89 and 2 at 2.90 Å) and 1 Pd at 2.90 Å [cuboctahedron]"}, "lowest_mixture_of_other_formulas": [{"formula": "YPt3", "space_group": "Pm-3m", "share_of_atoms": 0.5, "formation_energy_eV_per_atom": -1.057, "structure_is_from": "the Materials Project"}, {"formula": "YPdPt2", "space_group": "P4/mmm", "share_of_atoms": 0.5, "formation_energy_eV_per_atom": -1.012, "structure_is_from": "Alexandria"}], "energy_above_that_mixture_meV_per_atom": 1}, "notes_on_the_results": {"notes": ["The relaxed crystal is itself among the listed phases, one from Alexandria.", "No lower state came from starting with parallel or opposed spins."]}, "run_times": {"relaxation_and_ground_state": ["The learned potential PET-MAD, first guess at the structure, which DFT may not use (16 atoms): 9 s on 4 vCPUs (Intel Xeon).", "Our DFT code, r²SCAN single point, 2 runs (16 atoms): 16 s (32 k-points, spin-polarised) and 28 s (150 k-points, light settings) on 4 vCPUs.", "Our DFT code, r²SCAN single point, 10 runs (16 atoms): from 8 s to 32 s (both of those: 150 k-points, spin-polarised, light settings) on 16 vCPUs, summing to 2.2 min.", "Our DFT code, r²SCAN relaxation (16 atoms, 140 k-points, 5 steps): 21 s on 16 vCPUs (Intel Xeon).", "Our DFT code, r²SCAN single point with band energies (16 atoms, 180 k-points, bands at 156 k-points): 14 s on 16 vCPUs (AMD EPYC).", "Our DFT code, r²SCAN single point with density of states (16 atoms, 64 k-points, 512-point k-mesh for the density of states): 23 s on 16 vCPUs (Intel Xeon).", "Our DFT code, r²SCAN+SOC single point with density of states (16 atoms, 64 k-points, 512-point k-mesh for the density of states): 30 s on 16 vCPUs (AMD EPYC).", "Together these used 62 vCPU-minutes."]}}